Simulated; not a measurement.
{"formula": "ZrAl2", "space_group": "P6_3/mmc", "property": "relaxed structure and ground state", "method": {"name": "SCAN", "program": "VASP 6.6.1", "in_general": "The crystal is relaxed with density functional theory in VASP, a plane-wave PAW code, using SCAN, a meta-GGA functional, with spin. DFT starts from a learned potential's guess (PET-MAD or PET-OMat) where that lies near the starting structure, and from the starting structure too where the guess goes far. A few collinear magnetic orders are tried wherever a moment survives, and the relaxation keeps the starting symmetry unless such an order lowers it. All this is at 0 K, for perfectly ordered crystals, without zero-point energy, spin–orbit coupling, a Hubbard U or long-range dispersion forces. VASP gives the energies, forces and stresses, and our own optimiser moves the atoms and the cell, with the stress corrected for the finite cutoff."}, "values": {"volume_Å3_per_atom": 17.56, "density_g_per_cm3": 4.58, "formation_energy_eV_per_atom": -0.594, "band_gap_eV": 0.0, "magnetic_order": "none"}, "structure": {"cell": {"a": 5.276, "c": 8.742}, "sites": [["Zr", "4f", "1/3", "2/3", 0.0652], ["Al", "2a", 0, 0, 0], ["Al", "6h", 0.829, 0.658, 0.25]], "relaxed_in": "SCAN", "starting_structure": "a calculated one from the Materials Project", "before_relaxation": {"space_group": "P6_3/mmc", "cell": {"a": 5.276, "c": 8.739}, "sites": [["Zr", "4f", "1/3", "2/3", 0.0651], ["Al", "2a", 0, 0, 0], ["Al", "6h", 0.8293, 0.6586, 0.25]]}}, "notes_on_the_results": {"notes": ["Relaxed ZrAl₂: space group P6_3/mmc, 12 atoms in the primitive cell, 17.56 Å³ per atom, 4.58 g/cm³", "Neighbours: Zr has 12 Al (6 at 3.09, 3 at 3.10 and 3 at 3.13 Å) and 4 Zr (1 at 3.23 and 3 at 3.25 Å). Al1 has 6 Al at 2.69 Å and 6 Zr at 3.10 Å [icosahedron]. Al2 has 6 Al (2 at 2.57, 2 at 2.69 and 2 at 2.71 Å) and 6 Zr (4 at 3.09 and 2 at 3.13 Å) [icosahedron].", "Formation energy: −0.594 eV per atom, from ω-Zr (space group P6/mmm; SCAN puts this form 15 meV per atom lower than hcp Zr) and fcc Al (space group Fm-3m).", "Magnetism: no moments. No lower state came from starting with parallel spins.", "Band gap (SCAN): none, so it is a metal. The density of states at the Fermi level, averaged over about 0.1 eV, is 0.31 per eV per atom."]}, "run_times": {"this_calculation": ["VASP, SCAN single point, 4 runs (12 atoms): from 2.7 min (144 k-points, light settings) to 79 min (144 k-points, spin-polarised, light settings) on 4 vCPUs (Intel Xeon), summing to 2.1 h.", "The learned potential PET-OMat, finite-difference Hessian to precondition DFT's relaxation, 2 runs (12 atoms): 7 to 8 s each on 4 vCPUs.", "VASP, SCAN relaxation, 2 runs (12 atoms, 3 steps): 4.1 min (144 k-points) and 4.2 min (320 k-points) on 16 vCPUs (Intel Xeon).", "VASP, SCAN single point with band energies (12 atoms, 320 k-points, bands at 319 k-points): 13 min on 16 vCPUs (AMD EPYC).", "Together these used 14 vCPU-hours."]}}